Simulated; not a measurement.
{"property": "adsorption energy", "adsorbate": "Br2", "adsorbate_name": "bromine", "adsorbate_formula": "Br2", "surface": "bare Ru(0001)", "series": ["Adsorption of the halogens on bare Ru(0001), changing the halogen", "Adsorption of Br2 on the close-packed faces of bare metals, changing the metal", "Adsorption of Br2 on the metals, nitrides and oxides that meet in selective deposition, changing the surface", "Adsorption of Br2 on Ru(0001), changing how the surface is ended"], "definition": "The energy of the slab with one adsorbate, less those of the relaxed clean slab and the free adsorbate, so that a negative one means binding. It has no zero-point, thermal or spin–orbit term.", "method": "Plane-wave PAW DFT, with a dipole correction and Gaussian smearing of 0.2 eV, extrapolated to none. r²SCAN+rVV10 relaxed the slabs at a cutoff of 570 eV with a shifted 2×2 mesh, and their energies are single points with a shifted 3×3 mesh. rev-vdW-DF2, vdW-DF2 and RPBE each relaxed the lowest structure and its references again, with no search of its own (so a looser form may be lower in it) and with the slab scaled to its own lattice, at 510 eV (570 for vdW-DF2). The free adsorbate is in a box, at Γ with 0.01 eV of smearing. The DFT code's cutoffs are the middle of a smooth edge, and its single points have its search for lower electronic states. The slab's runs have no spin.", "slab": "The slab was cut from the bulk crystal, with 4 atomic layers. The lowest 2 are held at the bulk's places. Its cell has 64 Ru, and one adsorbate on one side, which is 0.99 per nm².", "search": "The learned potential PET-MAD with D3 and another learned potential proposed poses from 208 starts and 24 further moves. DFT took a few steps in 7 trials, and went on to relax 2. The search was for the whole molecule, and didn't look for its reactions, whose products may lie much lower. Starts were put in contact, so a barrier may lie between the gas and a structure here.", "known_errors": "Against 21 measured energies of atoms, CH₃, CO and NO on late transition metals, most at a higher coverage than ours, r²SCAN+rVV10 failed our check. It missed them by 0.55 eV on average (23% of their mean), always binding too strongly, and changes between like cases by 0.14 eV (38%). The other methods' errors in the energies were 20% in rev-vdW-DF2, 8% in vdW-DF2 and 8% in RPBE. For CO and NO alone r²SCAN+rVV10's error was 51%, and it put CO on another site on 4 of 5 metals where it is measured on top. None of those adsorbates had Br. Against the RPA on its own structures, on Cu, Ru, Mo and TiN, r²SCAN+rVV10 bound molecules more strongly by 0.42 eV on average (44%, in 38 cases), and atoms and radicals by 0.45 eV (12%, in 17). rev-vdW-DF2 did so by 21% and 13%. In 70 random cases, two searches that were at least as thorough as this one differed by over 0.05 eV in five (by up to 1.2 eV, or about 50%), and in a sixth only one of them found a minimum with the molecule whole. So a lower structure is missed in a few per cent or more. In 25 cases, 1.3 to 2 times the area moved the energy by 0.02 eV on average (1%), and 0.19 at most. On ten metallic faces two more held layers moved CO's and O's energies by 0.06 eV on average (2%), and by 0.13 at most.", "outcome": "No start stayed whole when DFT relaxed it, even one that began with no bond to the surface, so there is no value for the whole adsorbate. The rest is for the lowest product of those starts or of the same at other sites, which needn't be the lowest that there is.", "energy_of_that_product_eV": {"r²SCAN+rVV10": -5.57, "rev-vdW-DF2": -5.06, "vdW-DF2": -4.18, "RPBE": -4.09}, "agreement": "The 4 functionals agree on the sign. They span 1.48 eV, or 27% of r²SCAN+rVV10's value.", "in_r²SCAN+rVV10": {"geometry": {"about": "A bond here is a distance within 0.4 Å of the sum of two covalent radii, or 0.3 Å with H.", "binding": "It is split into 2 × Br (bonded to the surface's Ru). Within the adsorbate 1 Br–Br bond opened.", "bonds_to_the_surface": {"adsorbate Br to surface Ru": {"ang": [2.59, 2.59, 2.59, 2.6, 2.6, 2.6], "bond_index_ICOBI": [0.29, 0.29, 0.29, 0.29, 0.29, 0.29]}}, "height_of_its_lowest_Br_over_the_outermost_Ru_ang": 2.08, "largest_move_in_the_slab_but_for_H_ang": {"Ru": 0.04}, "shortest_distance_to_its_periodic_images_ang": 6.78}, "rVV10's_term_within_the_whole_eV": -0.46, "bader_charges_e": {"net_on_the_adsorbate's_atoms": -0.74, "at_its_closest_bonds_before_and_after": {"adsorbate Br": [0.0, -0.37], "surface Ru": [-0.06, 0.05]}}, "dipole_of_the_free_adsorbate_debye": 0.0, "work_function_clean_and_covered_eV": [5.15, 4.86], "d_band_centre_of_the_clean_site_from_the_fermi_level_eV": {"Ru": -1.59}, "structure": {"about": "In Å, from the slab's nearest atom, with z along the outward normal.", "cell_ang": [[10.788, 0.0, 0.0], [-5.394, 9.343, 0.0], [0.0, 0.0, 23.0]], "adsorbate": ["Br -4.06 -3.90 2.08", "Br -1.35 -0.78 2.07"], "nearest_atoms_of_the_slab": ["Ru 0.00 0.00 0.00", "Ru -5.41 -4.69 0.01", "Ru -4.07 -2.35 0.00", "Ru -2.70 0.01 0.00", "Ru -2.70 -4.69 0.01", "Ru -1.33 -2.33 -0.02", "Ru -1.36 2.36 -0.01", "Ru -4.04 -7.04 -0.02", "Ru 1.38 -2.36 -0.01", "Ru -6.78 -2.32 -0.02"]}}, "as_the_other_functionals_relaxed_it": {"rev-vdW-DF2": {"lattice_longer_by_percent": 0.5, "bond_from_its_Br_to_Ru_ang": 2.6}, "vdW-DF2": {"lattice_longer_by_percent": 3.6, "bond_from_its_Br_to_Ru_ang": 2.73}, "RPBE": {"lattice_longer_by_percent": 1.4, "bond_from_its_Br_to_Ru_ang": 2.63}}, "orbital_levels_from_the_vacuum_eV": {"about": "An empty level within 1.2 eV of the vacuum is left out.", "r²SCAN+rVV10": {"free_adsorbate": {"highest_filled": -7.11, "lowest_empty": -4.46}}}, "runs_below": "They are those on the slab with its adsorbate, and any that ran out of memory. The references' had like inputs, and are left out with their warnings. The first steps were stopped after six on purpose, which the DFT code can call a failure.", "run_times": ["relaxations with a learned potential, and not DFT (66 atoms): 19 s on one shared H100.", "search for poses with the learned potential PET-MAD-S 1.6.0 and D3 (66 atoms): 221 s on 16 vCPUs (Intel Xeon).", "r²SCAN+rVV10 first steps from several poses in the DFT code, 3 runs (66 atoms): 111 to 622 s each on 8 vCPUs (AMD EPYC).", "r²SCAN+rVV10 relaxation, 2 runs (66 atoms): 72 to 240 s each on 8 vCPUs (AMD EPYC).", "r²SCAN+rVV10 single point (66 atoms): 427 s on 8 vCPUs (AMD EPYC).", "rev-vdW-DF2 relaxation (66 atoms): 105 s on 8 vCPUs (AMD EPYC).", "rev-vdW-DF2 single point (66 atoms): 78 s on 8 vCPUs (AMD EPYC).", "vdW-DF2 relaxation (66 atoms): 128 s on 8 vCPUs (AMD EPYC).", "vdW-DF2 single point (66 atoms): 73 s on 8 vCPUs (AMD EPYC).", "RPBE relaxation (66 atoms): 42 s on 8 vCPUs (AMD EPYC).", "RPBE single point (66 atoms): 67 s on 8 vCPUs (AMD EPYC)."]}